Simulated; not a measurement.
{"fragment": "Rh(CH2CHCH2)(CO)2", "formula": "RhC5H5O2", "face": "Rh(100)", "about": "Part of a network of reactions for the thermal atomic layer deposition of Rh on itself. The slab was cut from the crystal at rev-vdW-DF2's lattice (a = 3.811 Å), and is 7.6 Å thick, with its lowest 60% of atoms held. In rev-vdW-DF2 its surface energy is 14% above that of the lowest face that was tried, (111). In rev-vdW-DF2's tests of this slab with Cl, CO and an adatom, a finer k-mesh than the energies' moved an energy of adsorption by up to 0.01 eV (0.6%), a wider cell (where the site was the same) by 0.007 eV (0.4%), and more held layers by 0.02 eV (1.1%), where the percentages are of those energies' mean size.", "method": "Plane-wave PAW DFT. rev-vdW-DF2 made the structures and vibrations, from starts that learned potentials proposed, and r²SCAN+rVV10, optB88-vdW and RPBE are single points on those structures. optB88-vdW is close kin to rev-vdW-DF2, so their agreement shows little, and RPBE has no dispersion, so it binds large fragments too weakly. A star marks what is adsorbed. Each fragment is alone in its cell on a clean face, where a film that grows is crowded and rough. Energies are electronic, with no zero-point energy unless they say so. The slab is Rh80, with its lowest 48 atoms held, in a cell of 1.16 nm² by 25 Å, with a dipole correction. Its k-mesh is 2×2 shifted for structures and 3×3 for energies, which are extrapolated from a Gaussian smearing of 0.2 eV. Each energy had a search for lower electronic states. rev-vdW-DF2's also tested for a magnet, and the other methods have spin only where it found one. Free molecules and solids were relaxed in rev-vdW-DF2 too, in cells and meshes of their own, and each method has one cutoff for them and the slab. Atoms count as bonded within 1.22 times the sum of their covalent radii plus 0.1 Å, and hollows of different stacking aren't told apart. Wavenumbers are with the slab held still, so by the reduced mass the stretch of a bond to one of its atoms is too low, by up to about half where that atom is much the lighter.", "search": "The learned potential PET-MAD relaxed 112 starts, which were made by bringing the free molecule down onto the face, and as that could put its centre on the slab, 72 more that were docked. It then tried 96 changes to the lowest. Another learned potential relaxed 144 more starts. DFT relaxed 5 of the proposed structures.", "known_errors": ["Against 9 binding energies of H, O and small molecules on Ru, Rh and Ir, derived from measurements, the mean absolute error was 0.33 eV (29% of the mean size) in rev-vdW-DF2, 0.49 (43%) in r²SCAN+rVV10, 0.33 (29%) in optB88-vdW and 0.29 (25%) in RPBE. In rev-vdW-DF2, all of them were too strong. RPBE's error is mostly that of NH₃ and two alkanes, which it binds too weakly or not at all. In rev-vdW-DF2, 7 differences between them of over 0.2 eV (0.61 on average) were 25% off, and 100% had the right sign. So rev-vdW-DF2 missed our pass mark (0.2 eV and 25%, with differences under 50% off and 85% right in sign). Trends between faces are barely tested. No measured case had a halogen, a precursor or a large ligand, or was on Mo or a compound.", "In all 26 whole reactions that were checked against tabulated enthalpies (of metal halides, carbonyls and RuO₄), all four methods put the way from the gaseous precursor to the film too far uphill, by a mean 1.6 to 1.9 eV a molecule (47% to 57% of the mean size). Their spread doesn't show this error, and how it's shared among the steps is unknown.", "A random 75 early fragments were searched again, about three times as hard and from another seed. In rev-vdW-DF2 that found a state over 0.1 eV lower (3% of a mean formation energy) in 6 of them, by at most 0.8 eV. The larger ones among them had had about 50 to 65 starts on PET-MAD, where later ones have 112."], "first_starts_that_became_something_else_on_PET-MAD": {"Rh(CO)2* + CH2CHCH2*": 9, "Rh(CH2CHCH)(CO)2* + H*": 6, "Rh(CH2CCH2)(CO)2* + H*": 3, "Rh(CH2CHCH2)(CO)* + CO*": 2, "others": 2}, "adsorption_energy_eV": {"reaction": "Rh(CH2CHCH2)(CO)2(g) → Rh(CH2CHCH2)(CO)2*", "rev-vdW-DF2": -3.73, "r²SCAN+rVV10": -4.36, "optB88-vdW": -3.59, "RPBE": -1.72, "range": "2.64 eV, 79% of their mean size (0.77 eV without RPBE)", "signs": "agree"}, "formation_energy_eV": {"reaction": "Rh(solid) + 5 CH4(g) + 2 H2O(g) → Rh(CH2CHCH2)(CO)2* + 9.5 H2(g)", "rev-vdW-DF2": 3.94, "r²SCAN+rVV10": 4.25, "optB88-vdW": 3.85, "RPBE": 6.0, "range": "2.15 eV, 48% of their mean size (0.40 eV without RPBE)", "signs": "agree"}, "desorption": {"about": "Whole, by detailed balance with an ideal gas, assuming that every collision sticks with no barrier, on 15 sites a nm². It may react sooner. The adsorbate's atoms vibrate harmonically on a rigid slab, with imaginary modes and those under 50 cm⁻¹ raised to that, which understates the entropy of what is loosely bound.", "°C": [200, 300, 400], "rev-vdW-DF2_zero_point_change_on_adsorbing_eV": -0.07, "free_energy_of_adsorption_at_10_Pa_eV": {"rev-vdW-DF2": [-2.32, -2.01, -1.71], "r²SCAN+rVV10": [-2.95, -2.65, -2.35], "optB88-vdW": [-2.17, -1.87, -1.57], "RPBE": [-0.31, 0.0, 0.29]}, "log10_rate_constant_per_s": {"rev-vdW-DF2": [-20.9, -14.0, -9.2], "r²SCAN+rVV10": [-27.6, -19.5, -13.9], "optB88-vdW": [-19.4, -12.7, -8.1], "RPBE": [0.5, 3.7, 5.9], "range": [28.1, 23.2, 19.8], "range_without_RPBE": [8.2, 6.8, 5.8]}}, "in_rev-vdW-DF2": {"bonded": "Rh to 4 Rh; C to 2 Rh (×2); H to 1 Rh; C to 1 Rh", "bonds_to_the_slab_Å": {"Rh1–Rh(s)": [2.59, 2.63, 2.72, 2.76], "C7–Rh(s)": [2.15, 2.42], "H8–Rh(s)": [1.96], "C10–Rh(s)": [2.05, 2.1], "C12–Rh(s)": [1.99]}, "own_bonds_Å": {"Rh1–C2": 2.14, "Rh1–C5": 2.19, "C2–C5": 1.41, "C5–C7": 1.48, "C7–H8": 1.14, "Rh1–C10": 2.08, "C10–O11": 1.2, "Rh1–C12": 2.04, "C12–O13": 1.18}, "bader_charge_e": -0.51, "bader_charges_e": {"Rh1": 0.31, "C2": -0.1, "C5": -0.07, "C7": -0.17, "C10": 0.66, "O11": -1.07, "C12": 0.82, "O13": -1.09}, "work_function_eV": {"clean": 5.37, "with_it": 5.12}, "d_band_centre_of_the_bonded_atoms_when_clean_eV": -1.69, "largest_move_of_a_slab_atom_Å": 0.18, "wavenumbers_cm-1": "47 79 98 108 140 144 150 169 188 201 287 339 342 355 366 391 398 415 422 477 625 723 865 895 934 974 1117 1156 1212 1274 1370 1456 1645 1805 2469 2915 3017 3048 3103", "poses_and_their_eV_above_it_on_the_structures_mesh": [["Rh to 4 Rh; C to 2 Rh (×2); H to 1 Rh; C to 1 Rh", 0.0], ["Rh to 4 Rh; C to 1 Rh (×3); C to 2 Rh", 0.07], ["Rh to 4 Rh; C to 2 Rh (×2); C to 1 Rh (×2)", 0.07], ["Rh to 4 Rh; C to 1 Rh (×4)", 0.07], ["Rh to 4 Rh; C to 2 Rh; C to 1 Rh (×3)", 0.08]], "structure_Å": "Rh1 0.00 0.00 1.90; C2 -0.70 -1.17 3.54; H3 -0.34 -0.69 4.45; H4 -0.42 -2.23 3.42; C5 -1.84 -0.68 2.87; H6 -2.33 0.23 3.22; C7 -2.57 -1.53 1.91; H8 -3.69 -1.29 1.96; H9 -2.46 -2.61 2.12; C10 -0.05 2.05 1.59; O11 0.01 2.82 2.52; C12 1.80 -0.96 2.05; O13 2.56 -1.18 2.92; Rh(s) 1.47 -1.26 0.12; Rh(s) 1.35 1.56 0.12; Rh(s) -1.42 -1.24 0.12; Rh(s) -1.37 1.59 0.10; Rh(s) -4.07 -1.17 0.04"}, "run_times": ["a search for a fragment's poses with the learned potential PET-MAD (93 atoms): 1,747 s on 16 vCPUs (AMD EPYC).", "relaxations with a learned potential, and not DFT (93 atoms): 37 s on one shared H100.", "rev-vdW-DF2 relaxation of a slab, 6 runs (80 to 93 atoms): 67 to 1,037 s each on 16 vCPUs (AMD EPYC, Intel Xeon).", "rev-vdW-DF2 single point on a slab, with a search for lower electronic states, 4 runs (80 to 93 atoms): 36 to 1,010 s each on 16 vCPUs (AMD EPYC, Intel Xeon).", "r²SCAN+rVV10 single point on a slab, with a search for lower electronic states, 2 runs (80 to 93 atoms): 157 to 483 s each on 16 vCPUs (AMD EPYC, Intel Xeon).", "optB88-vdW single point on a slab, with a search for lower electronic states, 2 runs (80 to 93 atoms): 94 to 129 s each on 16 vCPUs (AMD EPYC, Intel Xeon).", "RPBE single point on a slab, with a search for lower electronic states, 2 runs (80 to 93 atoms): 67 to 153 s each on 16 vCPUs (Intel Xeon).", "rev-vdW-DF2 force constants of an adsorbate by finite differences in the DFT code, 3 runs (93 atoms): 730 to 1,663 s each on 16 vCPUs (AMD EPYC, Intel Xeon)."]}